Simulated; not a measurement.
{"step": "Al(N(CH3)2)2Cl* → Al(N(CH3)2)Cl* + N(CH3)2*", "face": "D0₂₃-ZrAl₃(110)", "about": "Part of a network of reactions for the thermal atomic layer deposition of ZrAl3 on itself. The slab was cut from the crystal at rev-vdW-DF2's lattice (a = 4.007, c = 17.296 Å), and is 8.6 Å thick, with its lowest 57% of atoms held and Al outermost. In rev-vdW-DF2 it had the lowest surface energy of 26 endings of 5 low-index faces that aren't polar, each in its smallest cell, at chemical potentials midway between those of the film's equilibria with its two neighbouring solids. In rev-vdW-DF2's tests of this slab with Cl, CO and an adatom, a finer k-mesh than the energies' moved an energy of adsorption by up to 0.03 eV (1.9%), a wider cell (where the site was the same) by 0.01 eV (0.7%), and more held layers by 0.05 eV (3.6%), where the percentages are of those energies' mean size. The film is taken to be this form of the crystal, though it may grow in another, or be amorphous.", "method": "Plane-wave PAW DFT in our DFT code. rev-vdW-DF2 made the structures and vibrations, from starts that learned potentials proposed, and r²SCAN+rVV10, optB88-vdW and RPBE are single points on those structures. optB88-vdW is close kin to rev-vdW-DF2, so their agreement shows little, and RPBE has no dispersion, so it binds large fragments too weakly. A star marks what is adsorbed. Each fragment is alone in its cell on a clean face, where a film that grows is crowded and rough. Energies are electronic, with no zero-point energy unless they say so. The slab is Al66Zr18, with its lowest 48 atoms held, in a cell of 1.47 nm² by 25 Å, with a dipole correction. Its k-mesh is 2×2 shifted for structures and 3×3 shifted for energies, which are extrapolated from a Gaussian smearing of 0.2 eV. Each energy had a search for lower electronic states. rev-vdW-DF2's also tested for a magnet, and the other methods have spin only where it found one. Wavenumbers are with the slab held still, so by the reduced mass the stretch of a bond to one of its atoms is too low, by up to about half where that atom is much the lighter. Reactants and products are each at their lowest found, and apart, from runs that aren't among those timed here. Free molecules and solids were relaxed in rev-vdW-DF2 too, in cells and meshes of their own, and each method has one cutoff for them and the slab. Atoms count as bonded within 1.22 times the sum of their covalent radii plus 0.1 Å, and hollows of different stacking aren't told apart.", "search": "The learned potential PET-MAD began 18 scans and 40 guesses with the bonds half made, and refined the lowest, which it also tried at 24 other places. Another learned potential climbed from 32 copies of the lowest tops. DFT tried 3 of the lowest paths, and a lower one may exist. Moves between sites and conformers are taken to be faster than the step. One calculator jumped between all these structures, which is the likely cause of any warning on its trajectory's energy.", "known_errors": ["Against 15 barriers of small molecules on Ru, Rh, Ir and NiAl, derived from measurements (three are those of functionals that match molecular beams, one of them RPBE), the mean absolute error was 0.41 eV (46% of the mean size) in rev-vdW-DF2, 0.50 (55%) in r²SCAN+rVV10, 0.35 (39%) in optB88-vdW and 0.16 (18%) in RPBE. On average rev-vdW-DF2 put the 7 from the gas 0.56 eV (77%) too low, the 5 splittings on the surface 0.29 eV (31%) too low and the 3 recombinations 0.28 eV (22%) too high. In rev-vdW-DF2, 29 differences between them of over 0.2 eV (0.87 on average) were 58% off, and 86% had the right sign. So rev-vdW-DF2 missed our pass mark (0.2 eV and 25%, with differences under 50% off and 85% right in sign). RPBE met it. Trends between faces are barely tested. No measured case had a halogen, a precursor or a large ligand, or was on Mo or a silicide.", "In all 26 whole reactions that were checked against tabulated enthalpies (of metal halides, carbonyls and RuO₄), all four methods put the way from the gaseous precursor to the film too far uphill, by a mean 1.6 to 1.9 eV a molecule (47% to 57% of the mean size). Their spread doesn't show this error, and how it's shared among the steps is unknown.", "A random 162 steps were searched again on PET-MAD alone, about three times as hard and from another seed. In rev-vdW-DF2 its top was over 0.1 eV lower (about 14% of a typical barrier) in 24, and that much higher in 11. Only 10 of the lower ones were converged saddles that lead to the products, and those were at most 0.5 eV lower.", "As a test of the program alone, VASP made r²SCAN+rVV10 single points on the same structures for 1099 steps of smaller fragments without spin. Its barriers differed from our DFT code's by a mean 0.004 eV (0.6% of their mean size), and by at most 0.03."], "outcome": "The top is a saddle that was converged on DFT's forces, with a negative curvature along its mode. DFT relaxations from its two sides gave the structures before and after it. Those could stop at 0.05 eV/Å, so either may be a shelf and no true minimum.", "top_above_the_reactants_eV": {"rev-vdW-DF2": 0.68, "r²SCAN+rVV10": 0.73, "optB88-vdW": 0.7, "RPBE": 0.62, "range": "0.11 eV, 16% of their mean size (0.05 eV without RPBE)"}, "top_above_the_free_molecule_eV": {"rev-vdW-DF2": -2.33, "r²SCAN+rVV10": -2.46, "optB88-vdW": -2.32, "RPBE": -0.88, "range": "1.58 eV, 79% of their mean size (0.14 eV without RPBE)", "signs": "agree"}, "reaction_energy_eV": {"rev-vdW-DF2": -0.31, "r²SCAN+rVV10": -0.29, "optB88-vdW": -0.26, "RPBE": -0.46, "range": "0.20 eV, 61% of their mean size (0.05 eV without RPBE)", "signs": "agree"}, "rates": {"about": "By transition-state theory, at kT/h over the highest in free energy of the top and the two sides, with no tunnelling, diffusion or count of equivalent paths. Where two fragments meet, a constant is per site, and is to be multiplied by both coverages. The adsorbate's atoms vibrate harmonically on a rigid slab, with imaginary modes and those under 50 cm⁻¹ raised to that, which understates the entropy of what is loosely bound.", "°C": [200, 300, 400], "forward": {"rev-vdW-DF2_zero_point_change_to_the_top_eV": -0.04, "rev-vdW-DF2_prefactor_over_the_top_at_300_°C_per_s": "1.4e+13", "log10_rate_constant_per_s": {"rev-vdW-DF2": [6.3, 7.5, 8.4], "r²SCAN+rVV10": [5.8, 7.1, 8.0], "optB88-vdW": [6.1, 7.4, 8.3], "RPBE": [6.9, 8.1, 8.8], "range": [1.1, 1.0, 0.8], "range_without_RPBE": [0.5, 0.4, 0.4]}}, "backward": {"rev-vdW-DF2_zero_point_change_to_the_top_eV": -0.01, "rev-vdW-DF2_prefactor_over_the_top_at_300_°C_per_s": "2.9e+12", "log10_rate_constant_per_s": {"rev-vdW-DF2": [2.0, 3.9, 5.2], "r²SCAN+rVV10": [1.7, 3.6, 4.9], "optB88-vdW": [2.4, 4.2, 5.4], "RPBE": [1.0, 3.0, 4.4], "range": [1.4, 1.2, 1.0], "range_without_RPBE": [0.7, 0.6, 0.5]}}, "from_the_gas": {"about": "Of an ideal gas that is trapped at every collision, and then either leaves or takes this step, on 15 sites a nm².", "collisions_per_site_and_s_at_10_Pa": [6600.0, 6000.0, 5500.0], "log10_chance_per_collision": {"rev-vdW-DF2": [0.0, 0.0, 0.0], "r²SCAN+rVV10": [0.0, 0.0, 0.0], "optB88-vdW": [0.0, 0.0, 0.0], "RPBE": [0.0, -0.1, -0.4], "range": [0.0, 0.1, 0.4], "range_without_RPBE": [0.0, 0.0, 0.0]}}}, "in_rev-vdW-DF2": {"apart": {"Al(N(CH3)2)2Cl*": "Al to 2 Al and 1 Zr; N to 1 Al (×2)", "Al(N(CH3)2)Cl*": "Al to 4 Al and 1 Zr; N to 1 Al", "N(CH3)2*": "N to 2 Al"}, "along_the_path": {"before": {"eV_against_the_top_on_the_structures_mesh": -0.5, "parting_Al1–N15_Å": 1.98, "bonded": "Al to 2 Al and 1 Zr; N to 1 Al (×2)"}, "top": {"eV_against_the_top_on_the_structures_mesh": 0.0, "parting_Al1–N15_Å": 2.85, "bonded": "Al to 2 Al and 1 Zr; N to 1 Al (×2)"}, "after": {"eV_against_the_top_on_the_structures_mesh": -0.82, "parting_Al1–N15_Å": 3.91, "bonded": "Al to 3 Al and 1 Zr; N to 1 Al; N to 2 Al"}}, "at_the_top": {"bonds_to_the_slab_Å": {"Al1–Al(s)": [2.74, 2.79], "Al1–Zr(s)": [2.82], "N6–Al(s)": [2.02], "N15–Al(s)": [1.9]}, "own_bonds_Å": {"Al1–N6": 1.97, "C2–N6": 1.48, "N6–C7": 1.48, "C11–N15": 1.46, "N15–C16": 1.46, "Al1–Cl20": 2.17}, "bader_charge_e": -1.39, "bader_charges_e": {"Al1": 1.12, "C2": 0.28, "N6": -1.51, "C7": 0.3, "C11": 0.31, "N15": -1.39, "C16": 0.32, "Cl20": -0.82}, "work_function_eV": {"clean": 4.21, "with_it": 3.95}, "d_band_centre_of_the_bonded_atoms_when_clean_eV": 1.24, "largest_move_of_a_slab_atom_Å": 0.16, "wavenumbers_cm-1": "155i 55 60 75 90 131 143 161 166 178 193 203 229 247 261 271 284 285 329 344 436 477 487 503 891 917 1020 1031 1070 1073 1096 1114 1116 1136 1206 1214 1383 1388 1406 1410 1411 1415 1428 1434 1438 1444 1451 1459 2829 2867 2879 2902 2910 2918 2949 2955 2978 2981 2985 3056", "structure_Å": "Al1 0.00 0.00 1.38; C2 1.39 2.19 2.52; H3 1.51 3.28 2.63; H4 2.16 1.82 1.83; H5 1.55 1.72 3.51; N6 0.03 1.87 2.02; C7 -0.96 2.35 3.00; H8 -0.88 1.79 3.95; H9 -0.77 3.42 3.22; H10 -1.97 2.26 2.60; C11 -2.61 -1.63 2.45; H12 -3.57 -2.18 2.53; H13 -1.93 -2.24 1.84; H14 -2.18 -1.56 3.47; N15 -2.79 -0.30 1.87; C16 -3.74 0.46 2.69; H17 -4.71 -0.07 2.77; H18 -3.94 1.44 2.24; H19 -3.36 0.61 3.72; Cl20 0.70 -1.18 3.06; Zr(s) 0.03 -0.16 -1.43; Al(s) -0.42 2.39 0.12; Al(s) -2.46 0.28 0.10"}}, "notes": ["No barrier was sought between the gas and its adsorbed state."], "run_times": ["a search for a fragment's poses with the learned potential PET-MAD (104 atoms): 983 s on 16 vCPUs (Intel Xeon).", "a search for a step's saddles with the learned potential PET-MAD (104 atoms): 931 s on 16 vCPUs (AMD EPYC).", "rev-vdW-DF2 search for a saddle and its ends in our DFT code, with the learned potential PET-MAD choosing the steps (104 atoms): 815 s on 16 vCPUs (AMD EPYC).", "rev-vdW-DF2 relaxation of a slab in our DFT code (84 atoms): 34 s on 16 vCPUs (Intel Xeon).", "rev-vdW-DF2 single point on a slab in our DFT code, with a search for lower electronic states, 3 runs (84 to 104 atoms): 63 to 475 s each on 16 vCPUs (AMD EPYC, Intel Xeon).", "r²SCAN+rVV10 single point on a slab in our DFT code, with a search for lower electronic states, 2 runs (84 to 104 atoms): 99 to 145 s each on 16 vCPUs (AMD EPYC).", "optB88-vdW single point on a slab in our DFT code, with a search for lower electronic states, 2 runs (84 to 104 atoms): 56 to 126 s each on 16 vCPUs (AMD EPYC, Intel Xeon).", "RPBE single point on a slab in our DFT code, with a search for lower electronic states, 2 runs (84 to 104 atoms): 31 to 91 s each on 16 vCPUs (AMD EPYC, Intel Xeon).", "searches for saddles and their ends with a learned potential, and not DFT (104 atoms): 51 s on one shared H100.", "rev-vdW-DF2 force constants of an adsorbate by finite differences in our DFT code, 4 runs (104 atoms): 446 to 1,459 s each on 16 vCPUs (AMD EPYC, Intel Xeon)."]}